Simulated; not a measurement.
{"formula": "HfS2", "space_group": "P2_1/m", "property": "spin–orbit splittings at the band edges", "method": {"name": "r²SCAN with spin–orbit coupling", "program": "dft", "known_error": "In our tests on 11 semiconductors with no atom heavier than tellurium, r²SCAN's split-off energies were typically 5% under the measured ones (in Carrier and Wei, arXiv:cond-mat/0403409), while its gaps are usually too narrow, and its spin splittings have had only one test against measurement (Sakano et al., arXiv:1205.3005)."}, "notes": ["The bands, and so the gap, were made self-consistent with spin–orbit coupling, with no atom moved.", "The crystal has an inversion, which with time reversal keeps every level twofold, so no band's spins are split.", "Coordinates of k are in the reciprocal axes of the conventional cell.", "The remaining notes are on the crystal's structure and ground state.", "The gap in r²SCAN is typically 20 to 30% too narrow, by our tests."], "values": {"r²SCAN_gap_without_the_coupling_eV": 1.46, "r²SCAN_gap_with_the_coupling_eV": 1.47, "valence_top_at": "near k = (0.14, 0, −0.44)", "conduction_bottom_at": "zone-boundary point k = (0.5, 0, 0)", "valence_spin_splitting_meV": 0, "valence_spin_splitting_coefficient_α_eV_Å": 0, "conduction_spin_splitting_meV": 0, "conduction_spin_splitting_coefficient_α_eV_Å": 0}, "measured": ["Measured on HfS2 (P-3m1): band gap 1.7 eV.", "Measured on HfS2 (1T, CdI2-type, P-3m1): band gap 1.99 eV (300 K, optical absorption).", "Measured on HfS2 (P-3m1): band gap 1.9 eV."], "structure": {"cell": {"a": 5.064, "b": 3.813, "c": 6.559, "beta": 107.84}, "sites": [["Hf", "2e", 0.1412, 0.25, 0.274], ["S", "2e", 0.7253, 0.25, 0.4321], ["S", "2e", 0.7335, 0.25, 0.9334]], "relaxed_in": "r²SCAN", "starting_structure": "a calculated one from the Alexandria database"}, "ground_state": {"method": "r²SCAN", "program": "dft", "energy_above_hull_meV_per_atom": 80, "magnetic_order": "none"}, "notes_on_the_results": {"notes": ["Without the coupling, neither edge is a threefold level that lies clear of the other bands, so no split-off energy is given.", "The remaining notes are on the crystal's structure and ground state.", "The crystal lies 80 meV per atom above another structure of this formula, one from the Materials Project in space group P-3m1."]}, "run_times": {"this_property": ["r²SCAN+SOC single point with band energies (6 atoms, 72 k-points, with a search for the band edges over many further k-points): 7 s on 16 vCPUs (AMD EPYC)."]}}